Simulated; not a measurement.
{"formula": "Li2NiW2O8", "space_group": "P-1", "property": "infrared spectrum", "method": {"name": "r²SCAN+U (U = 2.4 eV on Ni and 3 eV on W), from the harmonic vibrations at Γ and the Born charges, with those charges from Berry phases, and with the electronic permittivity in HSE06", "program": "dft", "known_error": "In our tests of r²SCAN on 200 measured infrared and Raman lines of 41 crystals, half of the frequencies were within 1.6% and nine in ten within 7%, soft ones worst, but no intensity was compared with a measurement; none of those tests was on a magnet."}, "notes": ["In our tests HSE06's electronic permittivity was 5% below the measured one in MnO, and 7 to 25% below PBEsol+U's in four oxides.", "By symmetry, the optical modes are 18Ag, seen in Raman spectra alone; and 18Au, seen in infrared spectra alone.", "Only a few kinds of bond are examined in naming a mode's motion, so it may also stretch others.", "The lines are at their harmonic, transverse frequencies. Stability away from Γ wasn't calculated. Intensities are areas, averaged over directions and for a mole of the formula as it's written. A relative one has the largest as 100, and is null where symmetry forbids the line. Only the main shares of the kinetic energy are given.", "The values leave out spin–orbit coupling.", "The remaining notes are on the crystal's structure and ground state.", "In our tests on oxides of divalent Mn or Ni, the gap in r²SCAN with a U was mostly too narrow, by up to 1.8 eV.", "r²SCAN+U can choose the wrong magnetic order, or give one to a crystal that really has none."], "caution": "Some of these results are doubtful; see the notes after them.", "structure": {"cell": {"a": 4.904, "b": 5.595, "c": 5.825, "alpha": 108.88, "beta": 91.48, "gamma": 115.45}, "sites": [["Li", "2i", 0.4684, 0.9315, 0.2549], ["Ni", "1a", 0, 0, 0], ["W", "2i", 0.2372, 0.4661, 0.6679], ["O", "2i", 0.012, 0.7526, 0.1883], ["O", "2i", 0.0484, 0.7211, 0.6683], ["O", "2i", 0.457, 0.2752, 0.5425], ["O", "2i", 0.466, 0.241, 0.0769]], "relaxed_in": "r²SCAN+U (U = 2.4 eV on Ni and 3 eV on W)", "starting_structure": "a measured one from the Crystallography Open Database"}, "values": {"infrared_active_lines": 18, "strongest_line_cm-1": 801, "its_intensity_km_per_mol": 1841, "total_intensity_km_per_mol": 11211, "highest_polar_longitudinal_frequency_cm-1": 969, "lines": [{"frequency_cm-1": 113, "symmetry": "Ag", "relative_intensity": null, "raman_active": true, "kinetic_energy": "W 88%", "motion": "turns W₂O₈ groups"}, {"frequency_cm-1": 142, "symmetry": "Ag", "relative_intensity": null, "raman_active": true, "kinetic_energy": "W 81%, O 16%", "motion": "turns W₂O₈ groups"}, {"frequency_cm-1": 173, "symmetry": "Au", "relative_intensity": 4, "raman_active": false, "kinetic_energy": "Ni 64%, W 16%, O 15%"}, {"frequency_cm-1": 178, "symmetry": "Au", "relative_intensity": 14, "raman_active": false, "kinetic_energy": "Ni 63%, O 27%"}, {"frequency_cm-1": 194, "symmetry": "Ag", "relative_intensity": null, "raman_active": true, "kinetic_energy": "O 75%, W 21%"}, {"frequency_cm-1": 215, "symmetry": "Au", "relative_intensity": 11, "raman_active": false, "kinetic_energy": "Ni 60%, O 31%"}, {"frequency_cm-1": 224, "symmetry": "Ag", "relative_intensity": null, "raman_active": true, "kinetic_energy": "W 66%, O 28%", "motion": "bends W₂O₈ groups"}, {"frequency_cm-1": 246, "symmetry": "Au", "relative_intensity": 21, "raman_active": false, "kinetic_energy": "O 74%", "motion": "bends W₂O₈ groups"}, {"frequency_cm-1": 269, "symmetry": "Ag", "relative_intensity": null, "raman_active": true, "kinetic_energy": "O 86%", "motion": "turns W₂O₈ groups"}, {"frequency_cm-1": 271, "symmetry": "Au", "relative_intensity": 34, "raman_active": false, "kinetic_energy": "O 60%, Li 26%", "motion": "bends W₂O₈ groups"}, {"frequency_cm-1": 281, "symmetry": "Au", "relative_intensity": 29, "raman_active": false, "kinetic_energy": "O 51%, Ni 28%, Li 16%"}, {"frequency_cm-1": 282, "symmetry": "Ag", "relative_intensity": null, "raman_active": true, "kinetic_energy": "O 84%, Li 15%", "motion": "bends W₂O₈ groups"}, {"frequency_cm-1": 297, "symmetry": "Au", "relative_intensity": 7, "raman_active": false, "kinetic_energy": "O 82%", "motion": "bends W₂O₈ groups"}, {"frequency_cm-1": 318, "symmetry": "Ag", "relative_intensity": null, "raman_active": true, "kinetic_energy": "O 60%, Li 37%", "motion": "bends W₂O₈ groups"}, {"frequency_cm-1": 321, "symmetry": "Au", "relative_intensity": 19, "raman_active": false, "kinetic_energy": "O 42%, Li 37%"}, {"frequency_cm-1": 343, "symmetry": "Ag", "relative_intensity": null, "raman_active": true, "kinetic_energy": "Li 74%, O 22%"}, {"frequency_cm-1": 357, "symmetry": "Au", "relative_intensity": 18, "raman_active": false, "kinetic_energy": "Li 49%, O 40%"}, {"frequency_cm-1": 370, "symmetry": "Ag", "relative_intensity": null, "raman_active": true, "kinetic_energy": "O 58%, Li 42%"}, {"frequency_cm-1": 381, "symmetry": "Au", "relative_intensity": 54, "raman_active": false, "kinetic_energy": "Li 47%, O 47%"}, {"frequency_cm-1": 388, "symmetry": "Au", "relative_intensity": 18, "raman_active": false, "kinetic_energy": "Li 65%, O 28%"}, {"frequency_cm-1": 395, "symmetry": "Ag", "relative_intensity": null, "raman_active": true, "kinetic_energy": "O 78%, Li 19%", "motion": "bends W₂O₈ groups"}, {"frequency_cm-1": 416, "symmetry": "Au", "relative_intensity": 31, "raman_active": false, "kinetic_energy": "O 89%", "motion": "bends W₂O₈ groups"}, {"frequency_cm-1": 425, "symmetry": "Ag", "relative_intensity": null, "raman_active": true, "kinetic_energy": "O 83%, Li 15%", "motion": "bends W₂O₈ groups"}, {"frequency_cm-1": 447, "symmetry": "Ag", "relative_intensity": null, "raman_active": true, "kinetic_energy": "Li 71%, O 28%"}, {"frequency_cm-1": 457, "symmetry": "Au", "relative_intensity": 21, "raman_active": false, "kinetic_energy": "O 81%"}, {"frequency_cm-1": 471, "symmetry": "Au", "relative_intensity": 21, "raman_active": false, "kinetic_energy": "O 90%"}, {"frequency_cm-1": 477, "symmetry": "Ag", "relative_intensity": null, "raman_active": true, "kinetic_energy": "O 96%", "motion": "bends W₂O₈ groups"}, {"frequency_cm-1": 551, "symmetry": "Au", "relative_intensity": 97, "raman_active": false, "kinetic_energy": "O 93%", "motion": "stretches W–O"}, {"frequency_cm-1": 554, "symmetry": "Ag", "relative_intensity": null, "raman_active": true, "kinetic_energy": "O 100%", "motion": "stretches W–O antisymmetrically"}, {"frequency_cm-1": 620, "symmetry": "Ag", "relative_intensity": null, "raman_active": true, "kinetic_energy": "O 97%", "motion": "stretches W–O symmetrically"}, {"frequency_cm-1": 727, "symmetry": "Au", "relative_intensity": 76, "raman_active": false, "kinetic_energy": "O 91%", "motion": "stretches W–O antisymmetrically"}, {"frequency_cm-1": 758, "symmetry": "Ag", "relative_intensity": null, "raman_active": true, "kinetic_energy": "O 93%", "motion": "stretches W–O antisymmetrically"}, {"frequency_cm-1": 790, "symmetry": "Ag", "relative_intensity": null, "raman_active": true, "kinetic_energy": "O 92%", "motion": "stretches W–O antisymmetrically"}, {"frequency_cm-1": 801, "symmetry": "Au", "relative_intensity": 100, "raman_active": false, "kinetic_energy": "O 92%", "motion": "stretches W–O antisymmetrically"}, {"frequency_cm-1": 902, "symmetry": "Au", "relative_intensity": 36, "raman_active": false, "kinetic_energy": "O 98%", "motion": "stretches W–O"}, {"frequency_cm-1": 917, "symmetry": "Ag", "relative_intensity": null, "raman_active": true, "kinetic_energy": "O 96%", "motion": "stretches W–O"}]}, "ground_state": {"method": "r²SCAN+U", "program": "dft", "energy_above_hull_meV_per_atom": 0, "magnetic_order": "antiferromagnetic"}, "notes_on_the_results": {"notes": ["The second strongest line, at 551 cm⁻¹, is 97% as strong as the strongest, so a small error could make them change places.", "The Born charges, as means over directions and each element's atoms, are 1.28 for Li, 2.59 for Ni, 5.74 for W and −2.08 for O. A line's dipole needn't follow from the mean Born charges, since their principal values run from 1.97 to 3.11 for Ni and from −3.81 to −0.91 for O."]}, "run_times": {"this_property": ["r²SCAN+U finite-difference Γ-point phonons with their ground state (26 atoms, 36 k-points, spin-polarised): 45 min on 16 vCPUs (AMD EPYC).", "r²SCAN+U single point with Berry-phase polarisation, 30 runs (26 atoms, 48 k-points, spin-polarised): 2.3 to 15 min each on 4 vCPUs, summing to 3.1 h.", "r²SCAN+U single point with Berry-phase polarisation, 10 runs (26 atoms, 48 k-points, spin-polarised): 60 s to 3.0 min each on 16 vCPUs, summing to 19 min.", "HSE06 single point (26 atoms, 12 k-points, spin-polarised): 34 s on 16 vCPUs (Intel Xeon).", "HSE06 DFPT permittivity and Born charges with their ground state (26 atoms, 12 k-points, spin-polarised): 34 min on 16 vCPUs (Intel Xeon).", "Together these used 39 vCPU-hours."]}}